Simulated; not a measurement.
{"formula": "Fe2N", "space_group": "P-31m", "property": "Bader charges", "method": {"name": "r²SCAN, with Bader's analysis of the density", "program": "our DFT code", "known_error": "In our tests on over 100 crystals, our DFT code's and VASP's mean charges of an element differed by 0.01 e in the median, and by about 0.3 e at most, in perchlorates, where our DFT code's match a calculation with all the electrons."}, "notes": ["Sites are numbered by element in the order of the structure's list, and are given only where an element's atoms differ by 0.05 e or more.", "A range is over the atoms of one site, which the magnetic order or its distortion makes unlike.", "A Bader charge is not an oxidation state: in a salt it's usually smaller, and in an alloy it also counts how the atoms share the space.", "Our own script averages the atoms' charges, and gives any maximum of the density on a bond between two like atoms of a non-metal or metalloid to those atoms.", "Electrons between the atoms, as in an electride, count as an atom's unless the density has a maximum there.", "The remaining notes are on the crystal's structure and ground state.", "r²SCAN can give a metal moments that are too large, or that the real one lacks, and can choose the wrong order."], "caution": "The crystal's structure or ground state is in some doubt; see the notes after the results.", "structure": {"cell": {"a": 4.902, "c": 4.362}, "sites": [["Fe", "6k", 0.3426, 0, 0.2384], ["N", "1a", 0, 0, 0], ["N", "2d", "1/3", "2/3", 0.5]], "relaxed_in": "r²SCAN", "starting_structure": "a calculated one from the Materials Project"}, "values": {"mean_charges_e": {"Fe": 0.75, "N": -1.5}, "charges_of_unlike_sites_e": {"Fe": {"from": 0.72, "to": 0.81}}, "mean_basin_volumes_Å3": {"Fe": 10.4, "N": 9.4}}, "ground_state": {"method": "r²SCAN", "program": "our DFT code", "energy_above_hull_meV_per_atom": 108, "magnetic_order": "ferrimagnetic", "kind_of_order_is_decided_in_this_method": false}, "notes_on_the_results": {"notes": ["The remaining notes are on the crystal's structure and ground state.", "The magnetic order is undecided, since the lowest states are too close to rank with confidence.", "In its magnetic order, a distortion strains the crystal by up to 2.9% and shifts atoms by up to 0.07 Å, which is averaged out in the structure that is given."]}, "run_times": {"this_property": ["Our DFT code, r²SCAN single point with Bader charges (9 atoms, 1,200 k-points, spin-polarised): 49 s on 16 vCPUs (AMD EPYC)."]}}